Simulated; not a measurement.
{"formula": "GeO2", "space_group": "Pbcn", "property": "point defect", "of": {"defect": "S on O's site"}, "method": {"name": "DD-RSH-CAM supercell at one k-point, with the atoms held where r²SCAN left them after a search in PBEsol, and corrected for its size", "program": "VASP 6.6.1, with our DFT code for the band gap and the permittivities, and pydefect 0.10.1 for the correction", "known_error": "This sort of defect wasn't checked systematically, but donors' levels deeper than 0.1 eV were 0.4 eV from measured ones on average, and anion vacancies' 0.2 eV."}, "notes": ["Charges from +4 to −2 were calculated, in a supercell of 96 atoms whose images lie 10.1 Å apart. There, at one mean-value k-point, away from Γ, VASP relaxed 19 defect structures with PBEsol, and then, with r²SCAN, the best at each charge that the defect held. A relaxation stops, often at its first step in the second functional, once it is predicted to gain under 4 meV more in the first or 8 meV in the second, and that gain is counted. One that runs out of steps may have up to 50 meV left. The size correction (after Kumagai and Oba) uses a static permittivity of 12.0 to 13.7 by axis.", "An electron that might trap itself beside it wasn't sought. Only the nearest neighbours are listed, so longer bonds may be left out.", "The remaining notes are on the crystal's structure and ground state.", "The gap in r²SCAN is typically 20 to 30% too narrow, by our tests."], "caution": "Some of these results are doubtful; see the notes after them.", "values": {"host_band_gap_eV": 5.25, "stable_charges": [3, 2, 0], "transition_levels": [{"charges": "+3/+2", "above_valence_band_eV": 0.87, "below_conduction_band_eV": 4.38}, {"charges": "+2/0", "above_valence_band_eV": 3.0, "below_conduction_band_eV": 2.25}]}, "structure": {"cell": {"a": 4.31, "b": 5.326, "c": 4.771}, "sites": [["Ge", "4c", 0, 0.1578, 0.25], ["O", "8d", 0.2319, 0.1133, 0.5794]], "relaxed_in": "r²SCAN", "starting_structure": "a calculated one from the Materials Project"}, "ground_state": {"method": "r²SCAN", "program": "our DFT code", "energy_above_hull_meV_per_atom": 36, "magnetic_order": "none"}, "notes_on_the_results": {"notes": ["VASP then ran DD-RSH-CAM on five of the defect's structures and on the perfect cell, with the atoms held. Those are the states that were stable in r²SCAN or might become so, and the hybrid hasn't tested any other charge. The valence-band top is the perfect cell's highest level, moved by r²SCAN's step from its k-point to the true top, and the gap of 5.2 eV is DD-RSH-CAM's by our DFT code. DD-RSH-CAM's share of exact exchange falls from 100% at short range to 24% at long range, which is the inverse of the crystal's electronic permittivity, and is half way between at 0.3 Å.", "As the Fermi level rises through the gap, the defect's charge goes from +3 to +2, then 0. (+3/+2) lies 0.87 eV above the valence-band top and 4.38 eV below the conduction-band bottom. (+2/0) lies 3.00 eV above the valence-band top and 2.25 eV below the conduction-band bottom. It takes more than one electron at once (negative U), and there the charge +1 lies 0.24 eV higher. No negative state was found to be stable in the gap.", "Counting from the valence-band top, the study from r²SCAN's energies, in HSE06's gap of 4.0 eV, has (+3/+2) at 0.42 eV; (+2/0) at 2.10 eV. That puts (+3/+2) 3.56 eV and (+2/0) 1.88 eV below HSE06's conduction-band bottom.", "At a charge of 0, it has 3 Ge at 2.11 to 2.15 Å and 1 O at 2.57 Å, where O had 3 Ge at 1.87 to 1.94 Å and 1 O at 2.71 Å, and lies 0.3 Å off the site. At a charge of +2, it has 1 O at 1.67 Å, where O had 3 Ge at 1.87 to 1.94 Å (of which 3 Ge are now 2.18 to 2.31 Å away), and lies 0.5 Å off the site. At a charge of +3, with one unpaired electron and 61% of the atoms' spin on one S and one O, it has 1 O at 1.62 Å, where O had 3 Ge at 1.87 to 1.94 Å (of which 3 Ge are now 2.19 to 2.41 Å away), and lies 0.6 Å off the site.", "At a charge of +4, DD-RSH-CAM leaves a force of 2.7 eV/Å, net of any in the perfect cell, on an atom of a localised state that misses being stable by 0.11 eV, so that state might gain up to some tenths of an eV by relaxing.", "In the study in r²SCAN, the last hole at a charge of +3 is bound hardly more deeply, if at all, than one that traps itself in the perfect crystal, which gains 0.62 eV with its self-interaction avoided. So it may belong or pass to the host, and that charge may not be stable. In our tests on nine oxides of Zn, Cd or main-group metals, DD-RSH-CAM's gap was always wider than the measured one, by 0.7 eV on average. So this gap may be too wide, and levels may lie nearer one edge or both than is given.", "The remaining notes are on the crystal's structure and ground state.", "The crystal lies 36 meV per atom above another structure of this formula, one from the Materials Project in space group P4_2/mnm."]}, "run_times": {"this_property": ["Our DFT code, r²SCAN DFPT permittivity and Born charges with their ground state (12 atoms, 150 k-points, further k-points of its own for the field's response): 17 s on 16 vCPUs (AMD EPYC).", "Our DFT code, RPA@r²SCAN dielectric matrix at one q-point with its ground state (12 atoms, 4 k-points, 983 empty bands, 150 eV screening cutoff): 16 s on 16 vCPUs (AMD EPYC).", "Our DFT code, DD-RSH-CAM single point (12 atoms, 108 k-points): 31 s on 16 vCPUs (AMD EPYC).", "Our DFT code, r²SCAN single point (12 atoms, 96 k-points): 5 s on 4 vCPUs (AMD EPYC).", "Our DFT code, HSE06 single point (12 atoms, 108 k-points): 21 s on 16 vCPUs (AMD EPYC).", "Our DFT code, r²SCAN single point with band energies (12 atoms, 216 k-points, bands at 4 k-points): 8 s on 4 vCPUs (AMD EPYC).", "Our DFT code, r²SCAN DFPT Γ-point phonons, permittivity and Born charges with their ground state (12 atoms, 150 k-points, further k-points of its own for the field's response): 25 s on 16 vCPUs (AMD EPYC).", "pydefect, finite-size charge corrections, 26 runs: 2 to 3 s each on 4 vCPUs (AMD EPYC), summing to 66 s.", "Its runs, timed or not, include those on the perfect crystal, and the semilocal search for the defect's structures."]}}